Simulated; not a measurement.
{"formula": "BaScB12", "space_group": "Fm-3m", "property": "relaxed structure and formation energy", "method": {"name": "r²SCAN", "program": "dft", "known_error": "On alloys and other crystals with few anions or none in our tests, it missed measured formation enthalpies by 0.05 eV per atom and volumes by 1.5% on average. Its competing phases and elements may have used any of our builds. Put on one zero, their energies agreed within 0.13 meV per atom in nine of ten, but about one magnetic run in fifty ended in another state."}, "notes": ["A learned potential took the relaxation's first steps, and DFT finished it. No distortion of lower symmetry was looked for, except any that an order of spins or orbitals brings, so the crystal may be unstable against one.", "The hull is built from a list of measured and predicted phases of these elements, in the same method. Most of those were relaxed by a learned potential and then loosely by DFT, which in a few left the potential's cell as it was.", "In our tests the cohesive energies of 22 transition metals missed by 0.4 eV per atom on average, and a compound carries its elements' errors in proportion.", "The states at the Fermi level are averaged over about 0.1 eV.", "Our list of phases has no other structure of this formula, so none was compared."], "values": {"formation_energy_eV_per_atom": -0.365, "energy_above_hull_meV_per_atom": 86, "cohesive_energy_eV_per_atom": 6.11, "band_gap_eV": 0.0, "states_at_fermi_level_per_eV_per_atom": 0.1, "unenhanced_sommerfeld_coefficient_mJ_per_K2_per_mol_of_atoms": 0.24, "density_g_per_cm3": 3.59, "volume_Å3_per_atom": 10.3, "magnetic_order": "none", "dimensions_of_bonding": 3, "is_polar": false, "nearest_neighbours_Å": {"B–B": 1.68, "Ba–B": 3.06, "Sc–B": 3.06}, "neighbours": {"Ba": "24 B at 3.06 Å", "Sc": "24 B at 3.06 Å", "B": "5 B (1 at 1.68 and 4 at 1.76 Å), 2 Ba at 3.06 Å and 2 Sc at 3.06 Å"}, "lowest_mixture_of_other_formulas": [{"formula": "BaB6", "space_group": "Pm-3m", "share_of_atoms": 0.5, "formation_energy_eV_per_atom": -0.503, "structure_is_from": "the Materials Project"}, {"formula": "ScB12", "space_group": "Fm-3m", "share_of_atoms": 0.371, "formation_energy_eV_per_atom": -0.227, "structure_is_from": "the Materials Project"}, {"formula": "ScB2", "space_group": "P6/mmm", "share_of_atoms": 0.129, "formation_energy_eV_per_atom": -0.903, "structure_is_from": "the Materials Project"}], "energy_above_that_mixture_meV_per_atom": 86}, "structure": {"cell": {"a": 8.324}, "sites": [["Ba", "4a", 0, 0, 0], ["Sc", "4b", 0.5, 0.5, 0.5], ["B", "48g", 0.1008, 0.25, 0.25]], "relaxed_in": "r²SCAN", "before_relaxation": {"source": "a calculated one from the Alexandria database", "space_group": "Fm-3m", "cell": {"a": 8.351}, "sites": [["Ba", "4a", 0, 0, 0], ["Sc", "4b", 0.5, 0.5, 0.5], ["B", "48g", 0.1007, 0.25, 0.25]]}}, "notes_on_the_results": {"notes": ["The formation energy is relative to bcc Ba, hcp Sc (ferromagnetic in r²SCAN, unlike the real metal; the moments lower that metal by about 40 meV per Sc atom) and α-rhombohedral B.", "Weak moments appear on a coarse mesh of k-points, but not on the finest."]}, "run_times": {"relaxation_and_ground_state": ["The learned potential PET-MAD, first guess at the structure, which DFT may not use (14 atoms): 13 s on 4 vCPUs (AMD EPYC).", "r²SCAN single point, 7 runs (14 atoms): from 9 s (4×4×4 k-mesh, spin-polarised) to 25 s (9×9×9 k-mesh, spin-polarised) on 4 vCPUs (Intel Xeon), summing to 98 s.", "r²SCAN single point, 2 runs (28 atoms, 108 k-points, spin-polarised, light settings): 5 to 9 s each on 16 vCPUs.", "r²SCAN relaxation (14 atoms, 7×7×7 k-mesh, spin-polarised, 6 steps): 13 s on 16 vCPUs (Intel Xeon).", "r²SCAN single point with band energies (14 atoms, 7×7×7 k-mesh, bands at 68 k-points): 15 s on 4 vCPUs (Intel Xeon).", "Together these used 16 vCPU-minutes."]}}